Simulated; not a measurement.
{"formula": "PdHfF6", "space_group": "Fm-3m", "property": "magnetic ground state among collinear orders", "method": {"name": "r²SCAN", "program": "dft", "known_error": "On insulators without a U in our tests, it told rightly whether a magnet has a net moment or is an antiferromagnet in 124 of 135, missed measured ordered moments by 0.4 μB on average, and gave an order to 9 of 22 that really have none. Its competing phases and elements may have used one too. Put on one zero, their energies agreed within 0.13 meV per atom in nine of ten, but about one magnetic run in fifty ended in another state."}, "notes": ["The moments are spins alone, and a site's is that within a sphere whose radius is about 0.4 of its atom's shortest bond.", "The values with spin–orbit coupling rest on a further run, with no atom moved and the spins started along c. All the others leave it out.", "With spin–orbit coupling a gap in r²SCAN is usually too narrow, so it needn't be nearer the real one than the gap without."], "caution": "Some of these results are doubtful; see the notes after them.", "structure": {"cell": {"a": 8.324}, "sites": [["Pd", "4a", 0, 0, 0], ["Hf", "4b", 0.5, 0.5, 0.5], ["F", "24e", 0.26, 0, 0]], "relaxed_in": "r²SCAN", "starting_structure": "a calculated one from the Open Quantum Materials Database"}, "values": {"magnetic_order": "antiferromagnetic", "kind_of_order_is_decided_in_this_method": true, "net_moment_μB_per_formula_unit": 0.0, "site_moments_μB": {"Pd": [1.48, -1.48], "F": [0.05, -0.05]}, "with_spin_orbit": {"sizes_of_spin_moments_μB": {"Pd": 1.47}}, "without_it_on_the_same_k_points": {"sizes_of_spin_moments_μB": {"Pd": 1.48}}, "list_of_orders": [{"order": "the ground state's order (spins opposed in half of the Pd–Pd pairs at 5.89 Å)", "energy_meV_per_magnetic_atom": -11.5}, {"order": "spins opposed in 2/3 of the Pd–Pd pairs at 5.89 Å", "energy_meV_per_magnetic_atom": -0.1}, {"order": "parallel spins", "energy_meV_per_magnetic_atom": 0}, {"order": "no moments", "energy_meV_per_magnetic_atom": 1247}]}, "ground_state": {"method": "r²SCAN", "program": "dft", "energy_above_hull_meV_per_atom": 44}, "notes_on_the_results": {"notes": ["By their coarse meshes of k-points, the list's energies can be several meV off.", "Another structure of this formula, one built by analogy in space group R-3, lies 8 meV per atom below the crystal.", "Spins are opposed in half of the Pd–Pd pairs at 5.89 Å and in all at 8.32 Å. The spins form alternating (111) layers, 4.8 Å apart.", "This is the lowest state found from four collinear starts. The list's distances and energies, per Pd, are from rougher runs with fewer k-points, on the structure relaxed from parallel spins. With the full k-points, and relaxed only where that promised a gain, this state lies 11.5 meV per Pd below parallel spins. Relaxing this order promised next to no gain, so its structure is the one to which the parallel start relaxed. In the list, the state at +1247 is a metal.", "Without a U, the gap in r²SCAN of a compound with moments on an open d shell can be several times too narrow."]}}